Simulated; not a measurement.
{"step": "chain-C6* → CCCC* + C2*", "abbreviations": {"chain-C6": "a chain of bare carbon atoms, C6"}, "face": "Al₃Sc(111)", "about": "Part of a survey of atoms and small clusters of C, B, Si and P, some with N or O, which a precursor or co-reactant might leave in the thermal atomic layer deposition of Al3Sc on itself. The slab was cut from the crystal at rev-vdW-DF2's lattice (a = 4.094 Å), and is 7.3 Å thick, with its lowest 50% of atoms held and Al and Sc outermost. In rev-vdW-DF2 it had the lowest surface energy of 9 endings of 5 low-index faces that aren't polar, each in its smallest cell, at chemical potentials midway between those of the film's equilibria with its two neighbouring solids. In rev-vdW-DF2's tests of this slab with Cl, CO and an adatom, a finer k-mesh than the energies' moved an energy of adsorption by up to 0.03 eV (2.3%), a wider cell (where the site was the same) by 0.04 eV (2.8%), and more held layers by 0.11 eV (7.6%), where the percentages are of those energies' mean size.", "method": "Plane-wave PAW DFT in our DFT code. rev-vdW-DF2 made the structures and vibrations, from starts that learned potentials proposed, and r²SCAN+rVV10, optB88-vdW and RPBE are single points on those structures. optB88-vdW is close kin to rev-vdW-DF2, so their agreement shows little, and RPBE has no dispersion, so it binds large fragments too weakly. A star marks what is adsorbed. Each fragment is alone in its cell on a clean face, where a film that grows is crowded and rough. Energies are electronic, with no zero-point energy unless they say so. The slab is Al48Sc16, with its lowest 32 atoms held, in a cell of 1.16 nm² by 22.5 Å, with a dipole correction. Its k-mesh is 2×2 shifted for structures and 3×3 shifted for energies, which are extrapolated from a Gaussian smearing of 0.2 eV. Each energy had a search for lower electronic states. rev-vdW-DF2's also tested for a magnet, and the other methods have spin only where it found one. Wavenumbers are with the slab held still, so by the reduced mass the stretch of a bond to one of its atoms is too low, by up to about half where that atom is much the lighter. Reactants and products are each at their lowest found, and apart, from runs that aren't among those timed here. Atoms count as bonded within 1.22 times the sum of their covalent radii plus 0.1 Å, and hollows of different stacking aren't told apart.", "search": "The learned potential PET-MAD began 18 scans and 40 guesses with the bonds half made, and refined the lowest, which it also tried at 24 other places. Another learned potential climbed from 32 copies of the lowest tops. DFT tried 2 of the lowest paths, and a lower one may exist. Moves between sites and conformers are taken to be faster than the step. One calculator jumped between all these structures, which is the likely cause of any warning on its trajectory's energy.", "known_errors": ["Against 15 barriers of small molecules on Ru, Rh, Ir and NiAl, derived from measurements (three are those of functionals that match molecular beams, one of them RPBE), the mean absolute error was 0.41 eV (46% of the mean size) in rev-vdW-DF2, 0.50 (55%) in r²SCAN+rVV10, 0.35 (39%) in optB88-vdW and 0.16 (18%) in RPBE. On average rev-vdW-DF2 put the 7 from the gas 0.56 eV (77%) too low, the 5 splittings on the surface 0.29 eV (31%) too low and the 3 recombinations 0.28 eV (22%) too high. In rev-vdW-DF2, 29 differences between them of over 0.2 eV (0.87 on average) were 58% off, and 86% had the right sign. So rev-vdW-DF2 missed our pass mark (0.2 eV and 25%, with differences under 50% off and 85% right in sign). RPBE met it. Trends between faces are barely tested. No measured case had a halogen, a precursor or a large ligand, or was on Mo or a silicide.", "No measured case had B, Si, P, a bare cluster or a C–C scission, and the error in an energy of formation grows with each atom.", "A random 162 steps were searched again on PET-MAD alone, about three times as hard and from another seed. In rev-vdW-DF2 its top was over 0.1 eV lower (about 14% of a typical barrier) in 24, and that much higher in 11. Only 10 of the lower ones were converged saddles that lead to the products, and those were at most 0.5 eV lower.", "As a test of the program alone, VASP made r²SCAN+rVV10 single points on the same structures for 1099 steps of smaller fragments without spin. Its barriers differed from our DFT code's by a mean 0.004 eV (0.6% of their mean size), and by at most 0.03."], "outcome": "The top is a saddle that was converged on DFT's forces, with a negative curvature along its mode. DFT relaxations from its two sides gave the structures before and after it. Those could stop at 0.05 eV/Å, so either may be a shelf and no true minimum.", "top_above_the_reactants_eV": {"rev-vdW-DF2": 1.27, "r²SCAN+rVV10": 1.14, "optB88-vdW": 1.2, "RPBE": 1.54, "range": "0.40 eV, 31% of their mean size (0.13 eV without RPBE)"}, "reaction_energy_eV": {"rev-vdW-DF2": 0.0, "r²SCAN+rVV10": -0.05, "optB88-vdW": -0.12, "RPBE": 0.22, "range": "0.34 eV, of values near zero (0.12 eV without RPBE)", "signs": "differ, but only by RPBE's"}, "rates": {"about": "By transition-state theory, at kT/h over the highest in free energy of the top and the two sides, with no tunnelling, diffusion or count of equivalent paths. Where two fragments meet, a constant is per site, and is to be multiplied by both coverages. The adsorbate's atoms vibrate harmonically on a rigid slab, with imaginary modes and those under 50 cm⁻¹ raised to that, which understates the entropy of what is loosely bound.", "°C": [200, 300, 400], "forward": {"rev-vdW-DF2_zero_point_change_to_the_top_eV": -0.06, "rev-vdW-DF2_prefactor_over_the_top_at_300_°C_per_s": "6.6e+12", "log10_rate_constant_per_s": {"rev-vdW-DF2": [0.0, 2.2, 3.8], "r²SCAN+rVV10": [1.3, 3.3, 4.8], "optB88-vdW": [0.7, 2.9, 4.4], "RPBE": [-2.9, -0.1, 1.8], "range": [4.2, 3.4, 3.0], "range_without_RPBE": [1.3, 1.1, 1.0]}}, "backward": {"rev-vdW-DF2_zero_point_change_to_the_top_eV": -0.02, "rev-vdW-DF2_prefactor_over_the_top_at_300_°C_per_s": "8.1e+12", "log10_rate_constant_per_s": {"rev-vdW-DF2": [-0.4, 1.9, 3.6], "r²SCAN+rVV10": [0.4, 2.6, 4.1], "optB88-vdW": [-0.9, 1.6, 3.3], "RPBE": [-0.9, 1.5, 3.2], "range": [1.3, 1.1, 0.9], "range_without_RPBE": [1.3, 1.0, 0.8]}}}, "in_rev-vdW-DF2": {"apart": {"chain-C6*": "C to 2 Al and 1 Sc (×2); C to 1 Sc (×2); C to 1 Al and 1 Sc; C to 1 Al", "C2*": "C to 2 Al and 2 Sc (×2)", "CCCC*": "C to 2 Al and 1 Sc (×2); C to 1 Sc (×2)"}, "along_the_path": {"before": {"eV_against_the_top_on_the_structures_mesh": -0.57, "parting_C2–C3_Å": 1.46, "bonded": "C to 2 Al and 2 Sc; C to 2 Al and 1 Sc (×2); C to 1 Al and 1 Sc (×2); C to 1 Sc"}, "top": {"eV_against_the_top_on_the_structures_mesh": 0.0, "parting_C2–C3_Å": 2.04, "bonded": "C to 2 Al and 2 Sc (×2); C to 1 Al and 1 Sc (×2); C to 1 Sc; C to 2 Al and 1 Sc"}, "after": {"eV_against_the_top_on_the_structures_mesh": -1.27, "parting_C2–C3_Å": 3.52, "bonded": "C to 2 Al and 2 Sc (×2); C to 2 Al and 1 Sc (×2); C to 1 Sc (×2)"}}, "at_the_top": {"bonds_to_the_slab_Å": {"C1–Al(s)": [1.93, 1.97], "C1–Sc(s)": [2.21, 2.61], "C2–Al(s)": [1.99, 2.16], "C2–Sc(s)": [2.62, 2.69], "C3–Al(s)": [1.9], "C3–Sc(s)": [2.48], "C4–Al(s)": [2.07], "C4–Sc(s)": [2.36], "C5–Sc(s)": [2.29], "C6–Al(s)": [1.99, 2.27], "C6–Sc(s)": [2.41]}, "own_bonds_Å": {"C1–C2": 1.37, "C3–C4": 1.36, "C4–C5": 1.38, "C5–C6": 1.29}, "bader_charge_e": "not given, as its basins were doubtful", "work_function_eV": {"clean": 4.43, "with_it": 4.56}, "d_band_centre_of_the_bonded_atoms_when_clean_eV": 1.94, "largest_move_of_a_slab_atom_Å": 0.63, "wavenumbers_cm-1": "298i 207 221 235 296 348 357 378 408 429 514 521 573 771 1017 1283 1433 1725", "structure_Å": "C1 0.00 0.00 0.21; C2 1.31 0.35 0.35; C3 1.40 2.09 1.41; C4 0.14 2.57 1.62; C5 -0.32 3.85 1.83; C6 -0.73 4.98 1.36; Sc(s) 0.81 0.58 -2.20; Sc(s) -1.92 -1.01 -0.22; Al(s) 0.85 -1.68 -0.23; Al(s) -1.08 1.65 0.22; Sc(s) 3.58 -0.99 -0.19; Al(s) 2.76 1.70 0.15; Sc(s) 0.90 3.98 -0.11; Al(s) -2.19 4.06 -0.11; Al(s) -0.64 6.57 0.18"}}, "doubts": ["Some of these results are doubtful; see the notes after them."], "notes_on_the_results": {"doubts": ["C2* moves an atom of the slab by 0.87 Å, so it doesn't simply lie on the face as that was cut."]}, "run_times": ["a search for a fragment's poses with the learned potential PET-MAD (70 atoms): 701 s on 16 vCPUs (Intel Xeon).", "a search for a step's saddles with the learned potential PET-MAD (70 atoms): 364 s on 16 vCPUs (AMD EPYC).", "rev-vdW-DF2 search for a saddle and its ends in our DFT code, with the learned potential PET-MAD choosing the steps (70 atoms): 616 s on 16 vCPUs (Intel Xeon).", "rev-vdW-DF2 relaxation of a slab in our DFT code (64 atoms): 17 s on 16 vCPUs (AMD EPYC).", "rev-vdW-DF2 single point on a slab in our DFT code, with a search for lower electronic states, 3 runs (64 to 70 atoms): 12 to 523 s each on 16 vCPUs (AMD EPYC, Intel Xeon).", "r²SCAN+rVV10 single point on a slab in our DFT code, with a search for lower electronic states, 2 runs (64 to 70 atoms): 69 to 85 s each on 16 vCPUs (AMD EPYC).", "optB88-vdW single point on a slab in our DFT code, with a search for lower electronic states, 2 runs (64 to 70 atoms): 26 to 29 s each on 16 vCPUs (AMD EPYC).", "RPBE single point on a slab in our DFT code, with a search for lower electronic states, 2 runs (64 to 70 atoms): 21 to 25 s each on 16 vCPUs (AMD EPYC).", "searches for saddles and their ends with a learned potential, and not DFT (70 atoms): 13 s on one shared H100.", "rev-vdW-DF2 force constants of an adsorbate by finite differences in our DFT code (70 atoms): 654 s on 16 vCPUs (Intel Xeon)."]}